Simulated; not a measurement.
{"formula": "BaAl4Se7", "space_group": "Pmn2_1", "property": "orbital make-up of the electronic states", "method": {"name": "r²SCAN+rVV10, with Löwdin's projections of the states", "program": "our DFT code", "known_error": "In our tests on 61 crystals, our DFT code and VASP agreed within 0.05 eV on a centre and 1 point on a share nine times in ten, but another choice of orbitals often changes a share by 10 to 60% of itself, and typically moves a centre by 0.1 eV, or by 0.3 for an early metal's d and 0.7 for a metal's p."}, "notes": ["Our DFT code projects the states on free atoms' orbitals, made orthogonal by Löwdin's method, and our own script averages over energy, so counts and shares are approximate.", "A shell's centre is the mean energy of the middle 80% of its filled states, over all its element's atoms, and its marks are the means around their 10% and 90% points. Its count includes its share of the bonds, so a formally empty shell has one too.", "Energies are from the valence-band top, and states are counted down to −17 eV. A shell may have gaps between its marks, so its centre is a mean and needn't be a level. Weight in a distant band can pull a mark far out, and the centre too.", "The shares of the highest filled and the lowest empty state are means over any states that are degenerate with them. Those within 0.3 eV can differ, since a flatter band nearby can outweigh that state.", "The empty d shell of Ba is projected on for the shares, and not for the counts.", "The d shell of Ba is wide enough to take in part of the neighbours' states, so its weight in the filled states can be too high.", "These states are calculated without spin–orbit coupling, which would split Ba 5p and Se 4p.", "The remaining notes are on the crystal's structure and ground state.", "The gap in r²SCAN+rVV10 is typically 20 to 30% too narrow, by our tests."], "caution": "Some of these results are doubtful; see the notes after them.", "values": {"filled_shells": {"Ba 5p": {"electrons_per_atom": 6.0, "centre_eV": -12.89, "lower_mark_eV": -13.2, "upper_mark_eV": -12.3}, "Al 3p": {"electrons_per_atom": 1.7, "centre_eV": null, "lower_mark_eV": null, "upper_mark_eV": -1.5}, "Se 4p": {"electrons_per_atom": 4.7, "centre_eV": -2.17, "lower_mark_eV": -4.8, "upper_mark_eV": -0.5}}, "shares_within_0.3_eV_of_the_valence_band_top_percent": {"Se 4p": 91, "Ba 5d": 4, "Al 3p": 2, "the rest": 3}, "shares_within_0.3_eV_of_the_conduction_band_bottom_percent": {"Ba 5d": 24, "Al 3p": 24, "Se 4p": 11, "the rest": 41}, "shares_of_the_highest_filled_state_percent": {"Se 4p": 92, "Al 3p": 3, "Ba 5d": 2, "the rest": 3}, "shares_of_the_lowest_empty_state_percent": {"Ba 5d": 26, "Al 3p": 22, "Se 4p": 11, "the rest": 41}}, "structure": {"cell": {"a": 15.454, "b": 6.515, "c": 6.191}, "sites": [["Ba", "2a", 0, 0.1526, 0], ["Al", "4b", 0.1199, 0.6695, 0.3723], ["Al", "4b", 0.2485, 0.1845, 0.3896], ["Se", "2a", 0, 0.8634, 0.4939], ["Se", "4b", 0.1138, 0.3234, 0.4862], ["Se", "4b", 0.1152, 0.6887, 0.9894], ["Se", "4b", 0.2452, 0.1744, 0.9951]], "relaxed_in": "r²SCAN+rVV10", "starting_structure": "a calculated one from the Alexandria database"}, "ground_state": {"method": "r²SCAN+rVV10", "program": "our DFT code", "energy_above_hull_meV_per_atom": 12, "magnetic_order": "none"}, "notes_on_the_results": {"notes": ["Part of Al 3p lies far down, among the s bands, which pull its lower mark down to −12.9 eV, and can pull its centre too, which comes out at −5.73 eV, so neither is given as a value.", "The highest energy at which Ba 5p holds most of the states is −12.77 eV, and the next band begins 0.05 eV above that.", "The rest of the states lies in shells that aren't named, such as most elements' outer s, or in no orbital, as between the atoms. At the conduction-band bottom it is so large that the named shells are a poor description. Most metals' empty p shells aren't projected on, so their neighbours' counts and shares take in part of that weight."]}, "run_times": {"this_property": ["Our DFT code, r²SCAN+rVV10 single point with density of states, 2 runs (24 atoms, 48 k-points, 324-point k-mesh for the density of states): 87 s to 3.3 min each on 16 vCPUs.", "Of these, the runs added for the analysis of the shells (methods run: r²SCAN+rVV10) used 23 vCPU-minutes.", "Of these, the runs added for the analysis of the band edges (methods run: r²SCAN+rVV10) used 53 vCPU-minutes.", "A calculation may also rest on runs that weren't added for it."]}}